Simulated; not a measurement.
{"formula": "ZrOS", "space_group": "P2_13", "property": "Seebeck coefficient against doping and temperature", "of": {"carriers": "holes"}, "method": {"name": "Boltzmann equation at a constant relaxation time, on r²SCAN's bands with spin–orbit coupling", "program": "The DFT code and BoltzTraP2 26.3.1"}, "notes": ["BoltzTraP2 interpolated the bands from 67 k-points that symmetry leaves distinct, and misses further points near the edges by about 3 meV.", "Each mass is that of one parabolic band with as many holes and the same conductivity or Seebeck coefficient.", "While one sign of carrier conducts, the coefficient depends on how the relaxation time changes with energy, and not on its length. The second set of values has scattering in proportion to the density of states, which in doped crystals missed measurements by more, nearly always falling short, and sometimes had the wrong sign.", "Doping only moves the Fermi level in the static crystal's bands, which is crude at 10²¹ per cm³. Phonon drag and polarons are left out, and whether the crystal can be so doped or so heated isn't calculated.", "The remaining notes are on the crystal's structure and ground state.", "The gap in r²SCAN is typically 20 to 30% too narrow, by our tests."], "caution": "Some of these results are doubtful; see the notes after them.", "structure": {"cell": {"a": 5.723}, "sites": [["Zr", "4a", 0.3213, 0.3213, 0.3213], ["O", "4a", 0.905, 0.905, 0.905], ["S", "4a", 0.5821, 0.5821, 0.5821]], "relaxed_in": "r²SCAN", "starting_structure": "a measured one from the Crystallography Open Database"}, "values": {"net_doping_per_cm3": [1e+18, 1e+19, 1e+20, 1e+21], "seebeck_coefficient_microvolt_per_K": {"300 K": [556, 359, 179, 70], "600 K": [671, 473, 282, 124], "900 K": [736, 538, 342, 164]}, "seebeck_coefficient_with_scattering_by_density_of_states_microvolt_per_K": {"300 K": [489, 294, 118, 32], "600 K": [591, 393, 204, 63], "900 K": [654, 456, 261, 93]}, "conductivity_over_relaxation_time_1e18_per_ohm_m_s": {"300 K": [0.023, 0.23, 2.2, 19], "600 K": [0.02, 0.2, 2.0, 18], "900 K": [0.018, 0.18, 1.8, 16]}, "fermi_level_below_the_valence_band_top_eV": {"300 K": [-0.1, -0.04, 0.03, 0.18], "600 K": [-0.27, -0.15, -0.02, 0.16], "900 K": [-0.46, -0.28, -0.1, 0.12]}, "conductivity_mass_in_electron_masses": {"300 K": [1.2, 1.2, 1.3, 1.5], "600 K": [1.4, 1.4, 1.4, 1.6], "900 K": [1.6, 1.6, 1.6, 1.7]}, "seebeck_mass_in_electron_masses": {"300 K": [1.6, 1.6, 1.7, 2.4], "600 K": [2.0, 2.0, 2.0, 2.4], "900 K": [2.2, 2.2, 2.2, 2.3]}, "highest_power_factor_over_relaxation_time_1e10_W_per_m_K2_s": {"300 K": 9.3, "600 K": 28, "900 K": 44}, "doping_at_that_power_factor_per_cm3": {"300 K": 8e+20, "600 K": 1e+21, "900 K": 1e+21}, "seebeck_coefficient_at_that_power_factor_microvolt_per_K": {"300 K": 76, "600 K": 124, "900 K": 164}, "with_a_coefficient_of_at_least_100_microvolt_per_K": {"highest_power_factor_over_relaxation_time_1e10_W_per_m_K2_s": {"300 K": 8.7}, "doping_at_that_power_factor_per_cm3": {"300 K": 4e+20}, "seebeck_coefficient_at_that_power_factor_microvolt_per_K": {"300 K": 101}}, "gap_of_these_bands_eV": 2.79}, "ground_state": {"method": "r²SCAN", "program": "dft", "energy_above_hull_meV_per_atom": 0, "magnetic_order": "none"}, "notes_on_the_results": {"notes": ["The bands have a gap of 2.79 eV, against a gap of 2.85 eV without spin–orbit coupling.", "Within 0.3 eV of their top, the valence bands have maxima at Γ (one valley, shared by 2 bands) and at Γ (one valley, 0.11 eV lower).", "The highest power factor is sought among the dopings of 10¹⁷ to 10²¹ per cm³ that give the coefficient the carriers' own sign, and leave the Fermi level within 0.5 eV of the gap. At 600 and 900 K it is still rising at one of those limits. At 300 K its coefficient is under 100 μV/K in size, so the carriers' own conduction of heat would leave a poor thermoelectric.", "The remaining notes are on the crystal's structure and ground state.", "An estimate puts this formula's other structure higher. It rests on a stored DFT result in the DFT code's r²SCAN+rVV10, shifted by a fit to the scale of the DFT code's r²SCAN. Only the shift depends on a structure that a learned potential relaxed."], "on_the_method": {"known_error": "In our only tests with gaps over 1 eV in r²SCAN, on three oxides and TiCoSb, whose gaps reach 2.2 eV, it fell short of all 14 measured coefficients, typically by a third."}}, "run_times": {"this_property": ["r²SCAN+SOC single point with band energies, 2 runs (12 atoms, 54 k-points): 11 s (bands at 22 k-points) and 30 s (bands at 81 k-points) on 16 vCPUs (AMD EPYC).", "r²SCAN+SOC single point with band energies (12 atoms, 54 k-points, bands at 4 k-points): 19 s on 4 vCPUs (AMD EPYC).", "BoltzTraP2, band interpolation and Boltzmann transport (12 atoms, 24 bands, 67 irreducible k-points): 8 s on 4 vCPUs (AMD EPYC).", "BoltzTraP2, band interpolation and search for valleys (12 atoms, 24 bands, 67 irreducible k-points): 3 s on 4 vCPUs (AMD EPYC).", "Together these used 13 vCPU-minutes."]}}